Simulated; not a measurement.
{"material": "amorphous Hf₇₅Mg₂₅ oxide", "nominal_atomic_percent": {"Hf": 27.27, "Mg": 9.09, "O": 63.64}, "how_its_cells_were_made": "The learned potential PET-MAD-S 1.6 cooled 6 melts of about 99 atoms (starting temperature 4100 to 4200 K) at 91 to 93 K/ps, with its pressure corrected to DFT's, to 45% of their starting temperature, and then to 300 K in a few ps. VASP, in r²SCAN+rVV10 without spin, then relaxed each glass's atoms and volume at 0 K. Springs kept the hot anions from pairing. So fast a quench leaves more disorder than a real glass has, and the composition may really crystallise or unmix.", "cell": "Number 2 of 6. One cell's values scatter about the glass's.", "atoms_in_the_cell": {"Hf": 27, "Mg": 9, "O": 63}, "structure": {"method": "A learned potential's quench, last relaxed in r²SCAN+rVV10 by our DFT code.", "cubic_cell_side_angstrom": 10.514, "positions_angstrom": {"Hf": [[0.58, 0.24, 5.81], [6.75, 9.82, 10.12], [10.23, 6.79, 3.58], [2.93, 4.13, 3.73], [4.36, 3.88, 8.06], [1.75, 6.59, 9.17], [8.1, 4.48, 2.73], [1.53, 4.52, 6.49], [5.42, 6.88, 10.16], [2.75, 9.01, 4.55], [5.65, 6.73, 2.95], [0.47, 2.09, 3.27], [7.25, 7.04, 7.47], [1.47, 1.77, 8.89], [6.93, 4.35, 5.8], [6.86, 9.4, 5.29], [4.39, 9.19, 7.68], [9.22, 1.58, 0.22], [0.49, 4.62, 0.99], [7.3, 1.63, 7.89], [4.14, 1.5, 5.75], [0.57, 9.58, 1.66], [2.69, 6.83, 1.95], [3.45, 1.03, 2.39], [6.83, 4.04, 10.27], [8.86, 7.11, 0.01], [10.25, 7.42, 6.78]], "Mg": [[3.19, 9.26, 10.39], [9.41, 4.1, 7.87], [3.65, 3.82, 0.73], [4.44, 6.54, 5.77], [8.05, 1.64, 5.0], [7.88, 9.46, 2.48], [6.61, 1.66, 2.36], [4.52, 1.23, 9.83], [10.13, 9.62, 8.98]], "O": [[0.28, 2.99, 10.35], [7.23, 3.17, 3.99], [3.28, 8.17, 6.32], [4.51, 7.46, 1.28], [6.07, 8.25, 8.78], [8.31, 5.48, 6.86], [3.99, 2.42, 4.01], [10.45, 5.9, 10.05], [2.56, 0.23, 5.89], [1.56, 8.19, 3.02], [4.83, 2.11, 1.36], [1.3, 5.53, 2.8], [3.71, 7.63, 9.18], [3.06, 2.66, 7.02], [3.18, 2.72, 9.61], [2.15, 2.85, 2.14], [9.41, 5.96, 1.73], [9.91, 1.45, 4.79], [0.4, 0.52, 10.15], [7.57, 0.38, 1.1], [8.39, 8.11, 6.05], [8.66, 5.66, 4.19], [5.64, 2.77, 6.52], [1.28, 3.39, 4.72], [9.99, 0.83, 1.98], [4.91, 4.9, 9.99], [8.86, 7.83, 8.54], [5.16, 10.34, 6.11], [9.89, 3.55, 2.42], [0.91, 8.18, 8.25], [3.85, 7.34, 3.81], [6.74, 8.23, 3.55], [3.27, 4.98, 5.47], [5.85, 0.28, 8.52], [0.57, 8.83, 5.47], [2.3, 5.36, 0.38], [7.16, 0.32, 3.81], [7.79, 0.31, 6.44], [8.39, 0.43, 9.2], [4.12, 10.2, 3.66], [2.38, 10.45, 1.17], [7.08, 8.02, 0.64], [9.6, 8.59, 2.91], [3.17, 10.49, 8.74], [0.36, 5.69, 7.7], [0.6, 3.11, 7.63], [0.59, 6.21, 5.33], [2.82, 5.22, 8.04], [5.83, 7.91, 6.31], [4.97, 10.06, 0.35], [1.77, 7.93, 0.47], [0.32, 0.46, 7.67], [3.98, 5.12, 2.35], [8.35, 3.09, 9.23], [6.65, 5.42, 1.59], [1.54, 0.34, 3.58], [5.89, 5.55, 4.52], [5.67, 5.35, 7.24], [8.22, 2.93, 6.58], [7.33, 5.91, 9.53], [5.83, 2.74, 9.11], [7.7, 2.98, 1.22], [9.7, 8.86, 0.31]]}}, "density": {"method": "The volume that VASP's r²SCAN+rVV10 gave after the learned potential's quench.", "known_error": "It was 4% from the measured density (root mean square) in 45 oxide glasses and dense films.", "g_per_cm3": 8.64}, "thermal_conductivity": {"method": "Calculated by the harmonic theory of Allen and Feldman, in r²SCAN+rVV10 without spin, by our plane-wave PAW DFT code. That relaxed the cell's atoms again at its volume, to 0.003 eV/Å, and found its force constants by perturbation theory, at 500 eV and Γ. They were interpolated to 4×4×4 wavevectors, with the long-ranged forces of the Born charges. A mode's diffusivity sums its couplings to the others by the heat flux, and we gave that sum's delta function a Gaussian's standard deviation of 1.2 meV, which is four spacings of the lower half of the modes. The modes have Bose–Einstein statistics, and the structure is frozen at every temperature. Anharmonicity, the long free paths of sound waves, any electrons' heat and a film's interfaces are left out.", "known_error": "It usually reads low, and it failed its check on films. For about 55 bulk oxide glasses at room temperature, it gave a median 0.8 of the measured value, and 0.65 to 1.1 for eight in ten. About a quarter of those were measured as diffusivities, which we multiplied by our own heat capacities. For 19 oxide and nitride films the median was 0.8 too, but that range was 0.5 to 1.6, and it predicted the changes between one laboratory's films no better than assuming none. In–Zn and In–Ga–Zn oxides read 0.45 to 0.75, and no oxide of Hf or Zr could be checked. Other temperatures are nearly unchecked, and the cold values can be much lower still, as Si₃N₄'s was at 100 K.", "cautions": ["Some of these results are doubtful; see the notes after them."], "at_300_k_w_per_m_k": 0.872, "along_x_y_and_z_at_300_k_w_per_m_k": [0.807, 0.877, 0.931], "by_temperature_w_per_m_k": {"100 K": 0.411, "150 K": 0.577, "200 K": 0.708, "250 K": 0.803, "300 K": 0.872, "400 K": 0.956, "500 K": 1.0, "600 K": 1.03}, "notes_on_the_results": {"cautions": ["In this cell, the Bragg reflections are near or over our limit for a glass, so there may be some crystalline order."]}}, "dielectric_response": {"method": "Perturbation theory in r²SCAN+rVV10 by our DFT code, on a shifted 2×2×2 mesh, with the ions' part from the harmonic modes at Γ. One soft mode can dominate that part in a cell.", "known_error": "These weren't themselves checked against measurements. In 356 oxide cells both constants were a median 2% above those of a method in VASP, whose static constant erred by about 25% against measured oxides. That one was 1.6 to 1.8 times too high for five of nine films with much La or Zr, and only 0.4 to 0.6 of the four highest measured constants, those of Nb₂O₅, SrTa₂O₆, LaLuO₃ and a bismuth borate.", "electronic_dielectric_constant": 4.17, "static_dielectric_constant": 18.3, "mean_born_charges_e": {"Hf": 4.86, "Mg": 2.17, "O": -2.39}}, "run_times": ["r²SCAN+rVV10 relaxation, perturbation theory with a field and Allen–Feldman sums in our DFT code (99 atoms): 877 s on 16 vCPUs (AMD EPYC)."]}